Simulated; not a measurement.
{"film": "amorphous In–Hf oxide (In:Hf = 5:1)", "defect": "one added H", "series": "Added H atoms in amorphous In–Hf oxide (In:Hf = 5:1), from site to site", "method": "Plane-wave PAW DFT in our DFT code, at the one k-point (¼, ¼, ¼) and at the film's own fixed lattice. r²SCAN found the structures, with the middle of a smooth cutoff at 330 eV in the searches and then at 540 eV. HSE06, DD-PBE0 and HISS are single points at those structures, at 510 eV. DD-PBE0 has 1/ε∞ = 0.243 of exact exchange, by the film's calculated ε∞, and HISS is a double range-separated hybrid. An even number of electrons was relaxed without spin, and then tested for a lower magnetic state in r²SCAN, but in the hybrids only at saddles with a narrow gap. \"HSE06, relaxed\" is no single point, but has each structure converged again in HSE06. At each charge DFT relaxed starting structures about the site, and for a full shell that stayed there a learned potential proposed more. The lowest form at the site was taken, which needn't be the lowest in the cell. Where hops were searched, it then settled, step by step, into any lower minimum that it reaches with its electrons kept, either over less than 0.2 eV or, if that minimum is no hop away, by a way no higher than its lowest hop. Values are for the settled form unless they say otherwise. H was searched throughout one sphere, of radius 3.5 Å about an O, so its forms lie at different places. At +1 it's a hydroxyl. At −1 it was searched as H⁻ on metal, and separately as a hydroxyl beside two electrons that metals trap within 4.2 Å of the H, and a level takes the lower of those in each method unless it says otherwise. That second search mostly began by drawing two metals together as the O between them made way, or by making room for a lone pair on any Sn, Sb or Ge. It had no learned potential, hops or settling, so how fast its form arises is unknown, and charge 0 wasn't started from it. A formation energy has the Fermi level at the conduction edge, counts O from ½O₂ and H from ½H₂ at rest, and has Kumagai and Oba's correction for a charge's images. A level (q/q′) is the Fermi level at which those charges tie. Levels are counted from the same method's conduction edge in the perfect cell, with its atoms at rest, so a negative one is in the gap and a positive one in the band. That edge is at Γ, from a 2×2×2 mesh. Electrons that spread over more than a quarter of the atoms are the band's, and give no value. Atoms' shares and charges, lengths and harmonic wavenumbers are r²SCAN's. A free energy adds the ideal gas and three modes for each atom that comes or goes, and no other change in the film's vibrations or edges. To see whether the glass itself had relaxed, each full shell's form was undone, with any missing O put back in the best of up to 25 holes. A form one hop away wasn't, and may include such a gain. It's the end of one of the lowest few hops, and others may end lower. A metal counts as bonded to O and to H within 2.65 and 2.45 Å for In and 2.75 and 2.45 Å for Hf. A bond to O is broken or made if it passes that by 0.15 Å on both sides. Coordinates are in Å from the O, the vacant site, the H or the middle of two H.", "film's_making": "The film is modelled by 6 cubic and periodic cells of 155 atoms, with no surface and no hydrogen of their own. They're fully oxidised (In at +3, Hf at +4), so no cation dopes them, and they have no carriers. A learned potential cooled each from a melt, at 30 K/ps from 1,900 to 700 K, at no pressure. Its cations began mixed at random, and cells so small can't show whether they would separate. 5 more of this film's cells were dropped for beginning to crystallise. r²SCAN relaxed the cells to zero pressure, though a cube keeps a shear stress, mostly of 1 to 2 GPa, and aged them: it put a vacancy (neutral, and +2) or a proton at each O, or a hydride beside each metal atom, relaxed, undid that and relaxed again, and kept forms that were over 0.04 eV lower with no O–O or metal–metal bond. A wider search can still find lower ones. A sputtered or ALD film isn't made so, and its structure may differ.", "known_errors": "A random sample of defects was repeated, across some tens of amorphous oxides of In or Sn with various other cations. At the same structures, 34 r²SCAN levels differed in VASP by 0.03 eV, and 70 formation energies by 0.05 (root mean squares; 2 and 4% of the gap). From each method's conduction edge, 136 levels lay on average 0.53 eV higher in r²SCAN than in the RPA with G₀W₀'s edge, and 0.38 higher in HSE06 (20 and 14% of G₀W₀'s gap). DD-PBE0's and HISS's differed from the RPA's by 2 and 4% of it (root mean squares), though their gaps are 19 and 23% wider. None of those was a one-electron level, or that of a hydroxyl's own search. At 16 sites in ten oxides with other cations than In, Ga and Zn, about 50% more starts were added to r²SCAN's search for a hydroxyl at −1. Fourteen kept their energy within 0.05 eV. One came out 0.09 eV higher, and one 0.74 lower, which lowers its level by about a third of r²SCAN's gap. The following tests are of the same methods in amorphous In–Ga–Zn oxides. At 34 sites r²SCAN's search was repeated with twice the effort and another seed. Of their 60 forms, 49 kept their energy within 0.05 eV. Seven came out lower, by up to 0.4 eV (about 30% of r²SCAN's gap), and four higher, by up to 0.75. Forms in five compositions were relaxed again in cells eight times as large, in r²SCAN at the lower cutoff and with no new search. Some bare vacancies then gave their electrons to the band, and fell by 0.4 to 1.5 eV (30% of r²SCAN's gap or more), so the small cell can hold forms that a film wouldn't. They were all three neutral ones whose filled level lay within 0.3 eV of the conduction edge, three of 13 from there to 0.7, and seven of nine at +1 within 0.6, but none of 13 deeper forms. With electrons kept at the defect, 39 levels moved by 0.05 eV (root mean square; 4% of that gap), and 81 formation energies by 0.06, but 20 others, in which more than five atoms move over 0.5 Å, by 0.18 (15%). Those tests were made before the hydroxyl was searched at −1. With about twice the starts its energy stayed within 0.05 eV at 17 of 24 sites, fell at six, by up to 0.3 eV (about 25% of r²SCAN's gap), and rose at one, by 0.4. A site then also starts from the whole cell's other minima, which lowered about one in eight, by a median of 0.3 eV and up to 1.2. Others may be missed by as much. In cells eight times as large, 20 forms with two electrons trapped beside one H were relaxed again too. Five of the nine whose filled level lay over r²SCAN's conduction edge or within 0.3 eV of it gave them to the band, but none of 11 deeper ones. With their electrons kept, their levels moved by 0.05 eV (root mean square; 3% of r²SCAN's gap). With the hydroxyl, 13 r²SCAN levels differed in VASP by 0.02 eV (2% of the gap), and 11 lay on average 0.57 eV over the RPA's, HSE06's 0.36 over, DD-PBE0's 0.04 under and HISS's 0.06 over (19, 12, 1 and 2% of G₀W₀'s gap). The correction for images puts its whole charge at the H, which by a model of two point charges lowers its level by about 0.02 eV.", "lab_check": "Nothing that this method gives for defects in this film has been checked against measurements. Against six measured amorphous oxides with Sn or Mg, HSE06's gaps were on average 31% too narrow, and HISS's and DD-PBE0's 12 and 15% off (root mean squares). What follows is of the same method in oxides of In, Ga and Zn alone. We found no measured thermodynamic level or formation energy of this defect in an amorphous film, so those and their trends with composition are unchecked. r²SCAN and HSE06 make H a shallow donor in crystalline ZnO, In₂O₃ and β-Ga₂O₃, as H or muonium is observed to be, while DD-PBE0 and HISS put its (+1/−1) level 0.3 eV under β-Ga₂O₃'s conduction edge. In dense amorphous InGaZnO₄ each method makes the lowest H⁺ stabler than the lowest H⁻ up to the conduction edge, in all eight cells, and in HSE06 no neutral atom was stable at any of 58 sites, as measured carriers and muons imply. A hydroxyl beside two trapped electrons, which was searched after that check, is stabler than the cell's lowest H⁺ at the edge in one of them in DD-PBE0 and HISS, and in none in r²SCAN or HSE06. With no bar set, H⁻'s filled level there (at the 50 or so sites where it stood out from the valence band) was on average 27% shallower in HSE06 than a measured state that grows with H but may be OH's, and 3 to 6% deeper in HISS and DD-PBE0. Five of hydrogen's harmonic wavenumbers in crystalline ZnO and In₂O₃ were 5.3% from measured ones in r²SCAN (root mean square, with the stretches' anharmonicity taken out), which just misses our bar of 5%. HSE06's gap of amorphous InGaZnO₄ is 21% under measured ones, and DD-PBE0's and HISS's are 8 to 9% over.", "cell": {"atoms": "In50 Hf10 O95", "side_Å": 12.53, "film's_density_g/cm³": 7.47}, "site": "cell 6, site 75, an O that was chosen at random, apart from its cell's others", "cell's_gap_eV": {"r²SCAN": 1.57, "HSE06": 2.51, "DD-PBE0": 3.14, "HISS": 3.43, "HSE06, relaxed": 2.55}, "calculated_static_permittivity_in_the_correction": 18.2, "charges": [{"charge": "+1", "starting_structures": "59, of which 11 went to another place or bonding", "hydrogen_is": "a hydroxyl", "hydrogen": [{"nearest_O_Å": 0.981, "next_O_Å": 1.89, "between_those_O_Å": 2.84, "nearest_O's_metals": "In at 2.19 Å (5 O), Hf at 2.23 Å (6 O), In at 2.28 Å (6 O)", "Bader_charge_e": 0.61}], "from_the_chosen_site_Å": 2.37, "film's_change": {"furthest_move": "O by 0.36 Å"}, "atoms_within_3.5_Å_xyz": "H 0.00 0.00 0.00; O -0.16 0.39 0.88; O 0.35 -0.24 -1.84; O -0.26 -2.37 0.23; O 2.53 -0.54 0.53; In 1.73 0.80 1.91; In -1.88 -0.76 1.83; O -0.52 2.47 -1.11; Hf -1.10 2.41 0.81; In 2.41 0.23 -1.45; O -2.61 1.08 0.66; Hf -0.36 -2.27 -1.90; Hf -1.27 1.05 -2.50; O -2.17 -0.81 -2.29; In 1.87 -2.65 0.50; O 0.58 2.67 1.82; O 2.30 2.25 -0.80", "H's_wavenumbers_cm⁻¹": [3410, 1005, 783], "formation_energy_eV": {"r²SCAN": -0.77, "HSE06": -0.66, "DD-PBE0": -0.37, "HISS": -0.32, "HSE06, relaxed": -0.61}, "of_which_the_images'_correction_in_r²SCAN_eV": 0.08, "to_add_for_a_free_energy_eV": {"for its H, against 0.05 bar of H₂": {"100 °C": 0.44, "250 °C": 0.56}}}, {"charge": "0", "searched_without": "any start from the hydroxyl beside trapped electrons, which with one electron may be a form too, and the lowest", "starting_structures": "2, of which 1 trapped their charge elsewhere in the film and 1 gave electrons to the conduction band", "no_form": "r²SCAN found none here, and the hybrids weren't tried."}, {"charge": "−1", "searched_as": "H⁻ on metal", "starting_structures": "45, of which 5 went to another place or bonding and 9 gave electrons to the conduction band", "hydrogen_is": "H on metal", "hydrogen": [{"nearest_O_Å": 2.473, "its_metals": "In at 1.85 Å (5 O), In at 1.90 Å (6 O)", "Bader_charge_e": -0.46}], "from_the_chosen_site_Å": 2.47, "film's_change": {"furthest_move": "O by 1.41 Å", "move_over_0.5_Å": "2 O", "bonds_broken": "3 In–O", "bonds_made": "1 In–O and 1 Hf–O"}, "atoms_within_3.5_Å_xyz": "H 0.00 0.00 0.00; In -1.02 0.07 -1.54; In 0.15 0.65 1.78; O 1.65 -1.32 1.29; O 0.58 1.37 -2.08; O -2.11 0.90 1.24; O -0.13 -2.11 -1.74; O -0.87 -1.16 2.44; O 0.08 2.65 1.16; In 1.50 -2.54 -0.39; O -2.69 -1.01 -0.89; In -2.60 -1.11 1.31; In -1.07 3.08 -0.55; In 2.66 0.98 -1.77; O -2.45 1.83 -1.51; O 2.64 -1.24 -1.80", "H's_wavenumbers_cm⁻¹": [1630, 872, 630], "highest_filled_Kohn–Sham_level_with_over_8%_on_H,_where_near_or_over_the_valence_edge_eV": {"r²SCAN": -1.6, "HSE06": -2.39, "DD-PBE0": -3.02, "HISS": -3.21, "HSE06, relaxed": -2.44}, "formation_energy_eV": {"r²SCAN": 1.16, "HSE06": 1.03, "DD-PBE0": 0.74, "HISS": 0.61, "HSE06, relaxed": 1.0}, "of_which_the_images'_correction_in_r²SCAN_eV": 0.04, "a_lower_form_one_hop_away": {"hop": "from H on metal to a hydroxyl", "barrier_in_r²SCAN_eV": 1.08, "formation_energy_eV": {"r²SCAN": 0.7, "HSE06": 0.55, "DD-PBE0": 0.25, "HISS": 0.35, "HSE06, relaxed": 0.5}}, "to_add_for_a_free_energy_eV": {"for its H, against 0.05 bar of H₂": {"100 °C": 0.31}}}, {"charge": "−1", "searched_as": "a hydroxyl beside two trapped electrons", "starting_structures": "94, of which 52 gave electrons to the conduction band, 9 trapped their charge elsewhere in the film and 6 went to another place or bonding", "hydrogen_is": "a hydroxyl", "hydrogen": [{"nearest_O_Å": 1.009, "next_O_Å": 1.58, "between_those_O_Å": 2.58, "nearest_O's_metals": "Hf at 2.19 Å (7 O), In at 2.20 Å (6 O), In at 2.46 Å (5 O)", "Bader_charge_e": 0.63}], "trapped_electrons": {"of_the_highest_filled_level": "In with 5 O has 24% (and gains 0.69 e), In with 5 O has 14% (and gains 0.35 e)", "closest_of_those_metals": "In–In at 2.97 Å, against 3.86 in the perfect film"}, "from_the_chosen_site_Å": 1.47, "film's_change": {"furthest_move": "O by 1.50 Å", "move_over_0.5_Å": "3 O", "bonds_broken": "4 In–O", "bonds_made": "1 In–O and 1 Hf–O"}, "atoms_within_3.5_Å_xyz": "H 0.00 0.00 0.00; O -0.02 -0.97 -0.29; O -0.19 1.42 0.68; In -2.01 0.50 1.40; O 2.61 0.42 0.06; In 2.02 -1.73 -0.01; O 0.50 0.72 -2.65; Hf -0.28 -1.35 -2.43; In 1.74 1.75 1.43; In -1.73 -2.53 0.53; O -0.82 0.00 3.04; O 1.72 -1.77 -2.11; In 2.46 1.18 -1.92; O -2.61 2.08 0.05; O -2.10 0.08 -2.68; O -3.30 -0.79 0.37; O -2.10 -2.27 -1.61", "H's_wavenumbers_cm⁻¹": [2805, 1129, 965], "trapped_electrons'_Kohn–Sham_level_eV": {"r²SCAN": -0.31, "HSE06": -0.78, "DD-PBE0": -1.39, "HISS": -1.21, "HSE06, relaxed": -0.95}, "formation_energy_eV": {"r²SCAN": 1.15, "HSE06": 0.94, "DD-PBE0": 0.65, "HISS": 0.72, "HSE06, relaxed": 0.9}, "of_which_the_images'_correction_in_r²SCAN_eV": 0.04, "to_add_for_a_free_energy_eV": {"for its H, against 0.05 bar of H₂": {"100 °C": 0.42}}, "relaxed_at_+1,_in_r²SCAN_at_the_lower_cutoff": {"over_the_form_given_at_+1_eV": 0.39, "film's_furthest_atom_from_its_first_place_Å": 0.23}}], "level_(+1/−1)_from_the_conduction_edge_eV": {"r²SCAN": 0.96, "HSE06": 0.8, "DD-PBE0": 0.51, "HISS": 0.46, "HSE06, relaxed": 0.76}, "that_level_with_each_form_at_−1_eV": {"searched as H⁻ on metal": {"r²SCAN": 0.96, "HSE06": 0.84, "DD-PBE0": 0.55, "HISS": 0.46, "HSE06, relaxed": 0.81}, "searched as a hydroxyl beside two trapped electrons": {"r²SCAN": 0.96, "HSE06": 0.8, "DD-PBE0": 0.51, "HISS": 0.52, "HSE06, relaxed": 0.76}}, "that_level_with_the_lower_forms_one_hop_away_eV": {"r²SCAN": 0.73, "HSE06": 0.6, "DD-PBE0": 0.31, "HISS": 0.34, "HSE06, relaxed": 0.56}, "stable_charge_at_the_conduction_edge,_before_any_hop": {"r²SCAN": "+1", "HSE06": "+1", "DD-PBE0": "+1", "HISS": "+1", "HSE06, relaxed": "+1"}, "those_methods_agree_on_it": true, "repeats": [{"method": "r²SCAN in VASP 6.6.1, with its usual PAW potentials (In_d, Hf_pv, O and H), at 600 eV and at the same k-point and structures. Where a filled level lies within 0.5 eV of the conduction edge, the lower of a singlet and a triplet is taken. A charged cell's PBEsol start warns of BRMIX, as it begins from neutral atoms. The gases, the alignment, the gap and the edge are VASP's own, the last two from a run at Γ alone.", "cell's_gap_eV": 1.58, "formation_energy_by_charge,_with_the_first_form_at_−1_eV": {"+1": -0.74, "−1": 1.15}, "level_(+1/−1)_with_the_first_form_at_−1,_from_the_conduction_edge_eV": 0.94}], "note_on_the_runs": "A run of rough relaxations has up to four, with the time of all and the steps of the longest.", "run_times": ["rough r²SCAN relaxations of a search, in our DFT code, 58 runs (155 to 156 atoms): 72 to 2,487 s each on 4 vCPUs (AMD EPYC, Intel Xeon).", "relaxations with a learned potential, and not DFT, 2 runs (156 atoms): 6 to 9 s each on one shared H100.", "r²SCAN relaxation and single point, in our DFT code, 4 runs (155 to 156 atoms): 233 to 490 s each on 8 vCPUs (AMD EPYC, Intel Xeon).", "single points in HSE06, DD-PBE0, HISS, with the search for lower states, in our DFT code, 4 runs (155 to 156 atoms): 45 to 51 s each on one H100.", "HSE06 relaxation and single point, in our DFT code, 4 runs (155 to 156 atoms): 24 to 51 s each on one H100.", "r²SCAN force constants by finite differences, in our DFT code, 3 runs (156 atoms): 272 to 815 s each on 8 vCPUs (AMD EPYC, Intel Xeon).", "the molecule H₂ in each method, in our DFT code (2 atoms): 69 s on one H200.", "single points in r²SCAN, HSE06, DD-PBE0, HISS, with the search for lower states, in our DFT code (155 atoms): 130 s on one H100.", "single points in HSE06, with the search for lower states, in our DFT code (155 atoms): 38 s on one H100."]}